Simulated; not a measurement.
{"series": "Ga on In in InP", "what_changes": "the dopant's concentration, and with it the shape of its ordered array", "about": "These values are gathered from the members' own records, and the series may have further members that aren't given here. A pair of members is compared in the methods that have both. The methods disagree on it if two put it in opposite orders, each by more than any stated margin, and it's otherwise too close to tell if one is within that margin. Signs are counted likewise. A percentage is null where the mean size is within the margin. Agreement between methods doesn't show that they're right.", "quantities": [{"quantity": "free electrons for each dopant, with holes negative", "methods_and_checks": ["Plane-wave PAW calculations in VASP 6.6.1 (our patched build) of ordered supercells with the undoped lattice, on r²SCAN's structures (with rVV10 in a layered host), with no spin–orbit coupling. Our own script unfolds their bands onto the host's."], "members": [{"member": "1.56% of the In sites (3.1×10²⁰ cm⁻³)", "r²SCAN": 0.0, "TASK": 0.0, "LAK": 0.0}, {"member": "3.12% of the In sites (6.1×10²⁰ cm⁻³)", "HSE06": 0.0, "r²SCAN": 0.0, "TASK": 0.0, "LAK": 0.0}, {"member": "6.25% of the In sites (1.2×10²¹ cm⁻³)", "HSE06": 0.0, "r²SCAN": 0.0, "TASK": 0.0, "LAK": 0.0}], "agreement": {"margin": 0.15, "all methods": {"on_each_member's_sign": {"agree": 0, "disagree": 0, "too_close_to_tell": 3}, "on_each_pair's_order": {"agree": 0, "disagree": 0, "too_close_to_tell": 3}}, "TASK against r²SCAN": {"on_each_member's_sign": {"agree": 0, "disagree": 0, "too_close_to_tell": 3}, "on_each_pair's_order": {"agree": 0, "disagree": 0, "too_close_to_tell": 3}, "mean_difference": 0.0, "mean_absolute_difference_as_percent_of_the_mean_size": null, "mean_absolute_difference_in_changes_between_members_as_percent_of_their_mean_size": null}, "LAK against r²SCAN": {"on_each_member's_sign": {"agree": 0, "disagree": 0, "too_close_to_tell": 3}, "on_each_pair's_order": {"agree": 0, "disagree": 0, "too_close_to_tell": 3}, "mean_difference": 0.0, "mean_absolute_difference_as_percent_of_the_mean_size": null, "mean_absolute_difference_in_changes_between_members_as_percent_of_their_mean_size": null}, "HSE06 against r²SCAN": {"on_each_member's_sign": {"agree": 0, "disagree": 0, "too_close_to_tell": 2}, "on_each_pair's_order": {"agree": 0, "disagree": 0, "too_close_to_tell": 1}, "mean_difference": 0.0, "mean_absolute_difference_as_percent_of_the_mean_size": null, "mean_absolute_difference_in_changes_between_members_as_percent_of_their_mean_size": null}}}, {"quantity": "the gap between the cell's own filled and empty bands, at the undoped lattice, in eV", "methods_and_checks": ["Plane-wave PAW calculations in VASP 6.6.1 (our patched build) of ordered supercells with the undoped lattice, on r²SCAN's structures (with rVV10 in a layered host), with no spin–orbit coupling. Our own script unfolds their bands onto the host's. It's over the k-points that were run, and counts the dopant's own bands. It's negative where they overlap, and isn't given where the carriers are clearly free or a band is partly filled. "], "members": [{"member": "1.56% of the In sites (3.1×10²⁰ cm⁻³)", "r²SCAN": 1.07, "TASK": 1.819, "LAK": 1.591}, {"member": "3.12% of the In sites (6.1×10²⁰ cm⁻³)", "HSE06": 1.375, "r²SCAN": 1.058, "TASK": 1.804, "LAK": 1.576}, {"member": "6.25% of the In sites (1.2×10²¹ cm⁻³)", "HSE06": 1.356, "r²SCAN": 1.043, "TASK": 1.788, "LAK": 1.558}], "agreement": {"margin": 0.01, "all methods": {"on_each_member's_sign": {"agree": 3, "disagree": 0}, "on_each_pair's_order": {"agree": 3, "disagree": 0}}, "TASK against r²SCAN": {"on_each_member's_sign": {"agree": 3, "disagree": 0}, "on_each_pair's_order": {"agree": 3, "disagree": 0}, "mean_difference": 0.747, "mean_absolute_difference_as_percent_of_the_mean_size": 70.6, "mean_absolute_difference_in_changes_between_members_as_percent_of_their_mean_size": 14.8}, "LAK against r²SCAN": {"on_each_member's_sign": {"agree": 3, "disagree": 0}, "on_each_pair's_order": {"agree": 3, "disagree": 0}, "mean_difference": 0.518, "mean_absolute_difference_as_percent_of_the_mean_size": 49.0, "mean_absolute_difference_in_changes_between_members_as_percent_of_their_mean_size": 22.2}, "HSE06 against r²SCAN": {"on_each_member's_sign": {"agree": 2, "disagree": 0}, "on_each_pair's_order": {"agree": 1, "disagree": 0}, "mean_difference": 0.315, "mean_absolute_difference_as_percent_of_the_mean_size": 30.0, "mean_absolute_difference_in_changes_between_members_as_percent_of_their_mean_size": 26.7}}}, {"quantity": "the change in the gap between the host's band edges, at the undoped lattice, in eV", "methods_and_checks": ["Plane-wave PAW calculations in VASP 6.6.1 (our patched build) of ordered supercells with the undoped lattice, on r²SCAN's structures (with rVV10 in a layered host), with no spin–orbit coupling. Our own script unfolds their bands onto the host's. None of these functionals has the carriers' dynamical screening, which narrows a real doped crystal's gap, and only the hybrid has part of their exchange. The gap's narrowing by carriers missed our check: for Si in β-Ga₂O₃ and Zn in GaAs, HSE06 gave only about 12% of that inferred from measurements, and the meta-GGAs about 5%. For 11 isovalent dopants in tetrahedral hosts and In₂O₃, HSE06's change of gap, with the lattice free, always had the measured sign, and a median error of 0.02 eV, or 18% (15 to 34% in the meta-GGAs). It missed our check on the differences between one host's dopants. The array's shape matters. For 147 dopants in two shapes of cell, scaled to one concentration, r²SCAN's change of gap differed by a median of 0.012 eV (28% of it), and for one in ten by over 0.04 eV, or more than its own size. The edges are the host's own, at Γ and at Γ, and each is the mean of any states that the dopant splits, at one k-point of the cell. Its own states, a split-off one or another valley may lie further into the gap."], "members": [{"member": "1.56% of the In sites (3.1×10²⁰ cm⁻³)", "r²SCAN": -0.013, "TASK": -0.017, "LAK": -0.016}, {"member": "3.12% of the In sites (6.1×10²⁰ cm⁻³)", "HSE06": -0.022, "r²SCAN": -0.025, "TASK": -0.031, "LAK": -0.03}, {"member": "6.25% of the In sites (1.2×10²¹ cm⁻³)", "HSE06": -0.037, "r²SCAN": -0.04, "TASK": -0.048, "LAK": -0.047}], "agreement": {"margin": 0.01, "all methods": {"on_each_member's_sign": {"agree": 3, "disagree": 0}, "on_each_pair's_order": {"agree": 3, "disagree": 0}}, "TASK against r²SCAN": {"on_each_member's_sign": {"agree": 3, "disagree": 0}, "on_each_pair's_order": {"agree": 3, "disagree": 0}, "mean_difference": -0.006, "mean_absolute_difference_as_percent_of_the_mean_size": 23.1, "mean_absolute_difference_in_changes_between_members_as_percent_of_their_mean_size": 14.8}, "LAK against r²SCAN": {"on_each_member's_sign": {"agree": 3, "disagree": 0}, "on_each_pair's_order": {"agree": 3, "disagree": 0}, "mean_difference": -0.005, "mean_absolute_difference_as_percent_of_the_mean_size": 19.2, "mean_absolute_difference_in_changes_between_members_as_percent_of_their_mean_size": 14.8}, "HSE06 against r²SCAN": {"on_each_member's_sign": {"agree": 2, "disagree": 0}, "on_each_pair's_order": {"agree": 1, "disagree": 0}, "mean_difference": 0.003, "mean_absolute_difference_as_percent_of_the_mean_size": 9.2, "mean_absolute_difference_in_changes_between_members_as_percent_of_their_mean_size": 0.0}}}, {"quantity": "the change in the gap once the lattice is free, in eV", "methods_and_checks": ["Plane-wave PAW calculations in VASP 6.6.1 (our patched build) of ordered supercells with the undoped lattice, on r²SCAN's structures (with rVV10 in a layered host), with no spin–orbit coupling. Our own script unfolds their bands onto the host's. None of these functionals has the carriers' dynamical screening, which narrows a real doped crystal's gap, and only the hybrid has part of their exchange. The gap's narrowing by carriers missed our check: for Si in β-Ga₂O₃ and Zn in GaAs, HSE06 gave only about 12% of that inferred from measurements, and the meta-GGAs about 5%. For 11 isovalent dopants in tetrahedral hosts and In₂O₃, HSE06's change of gap, with the lattice free, always had the measured sign, and a median error of 0.02 eV, or 18% (15 to 34% in the meta-GGAs). It missed our check on the differences between one host's dopants. The array's shape matters. For 147 dopants in two shapes of cell, scaled to one concentration, r²SCAN's change of gap differed by a median of 0.012 eV (28% of it), and for one in ten by over 0.04 eV, or more than its own size. The edges are the host's own, at Γ and at Γ, and each is the mean of any states that the dopant splits, at one k-point of the cell. Its own states, a split-off one or another valley may lie further into the gap. To that is added the undoped host's change of gap, in r²SCAN, under the strain that would free the doped cell."], "members": [{"member": "1.56% of the In sites (3.1×10²⁰ cm⁻³)", "r²SCAN": 0.007, "TASK": 0.004, "LAK": 0.005}, {"member": "3.12% of the In sites (6.1×10²⁰ cm⁻³)", "HSE06": 0.02, "r²SCAN": 0.017, "TASK": 0.011, "LAK": 0.012}, {"member": "6.25% of the In sites (1.2×10²¹ cm⁻³)", "HSE06": 0.047, "r²SCAN": 0.044, "TASK": 0.036, "LAK": 0.036}], "agreement": {"margin": 0.01, "all methods": {"on_each_member's_sign": {"agree": 2, "disagree": 0, "too_close_to_tell": 1}, "on_each_pair's_order": {"agree": 2, "disagree": 0, "too_close_to_tell": 1}}, "TASK against r²SCAN": {"on_each_member's_sign": {"agree": 2, "disagree": 0, "too_close_to_tell": 1}, "on_each_pair's_order": {"agree": 2, "disagree": 0, "too_close_to_tell": 1}, "mean_difference": -0.00567, "mean_absolute_difference_as_percent_of_the_mean_size": 25.0, "mean_absolute_difference_in_changes_between_members_as_percent_of_their_mean_size": 13.5}, "LAK against r²SCAN": {"on_each_member's_sign": {"agree": 2, "disagree": 0, "too_close_to_tell": 1}, "on_each_pair's_order": {"agree": 2, "disagree": 0, "too_close_to_tell": 1}, "mean_difference": -0.005, "mean_absolute_difference_as_percent_of_the_mean_size": 22.1, "mean_absolute_difference_in_changes_between_members_as_percent_of_their_mean_size": 16.2}, "HSE06 against r²SCAN": {"on_each_member's_sign": {"agree": 2, "disagree": 0}, "on_each_pair's_order": {"agree": 1, "disagree": 0}, "mean_difference": 0.003, "mean_absolute_difference_as_percent_of_the_mean_size": 9.8, "mean_absolute_difference_in_changes_between_members_as_percent_of_their_mean_size": 0.0}}}, {"quantity": "the lattice's mean linear strain over the dopants' density, in Å³", "methods_and_checks": ["r²SCAN in VASP 6.6.1 (our patched build): the stress of an ordered supercell, relaxed at the undoped lattice, over the host's stiffness. Against measured lattices, for 17 dopants in Si, Ge, diamond, GaAs, GaSb and two oxides, the median error in the strain over the dopants' density was 0.25 Å³, or 9%, with every sign right, which passed our check. In those oxides, Nb's in SrTiO₃ was 1% too large, and Sn's in In₂O₃ 37% too small. It has no layered host."], "members": [{"member": "1.56% of the In sites (3.1×10²⁰ cm⁻³)", "r²SCAN": -3.78}, {"member": "3.12% of the In sites (6.1×10²⁰ cm⁻³)", "r²SCAN": -3.91}, {"member": "6.25% of the In sites (1.2×10²¹ cm⁻³)", "r²SCAN": -3.91}]}]}